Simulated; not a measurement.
{"formula": "YbAuBi", "space_group": "P6_3mc", "property": "electric field gradients and quadrupole couplings", "method": {"name": "r²SCAN+rVV10", "program": "dft", "known_error": "These runs use's own PAW data, which differ from the ground state's."}, "notes": ["Spin–orbit coupling is left out, which can move the gradients at and beside Yb, Au and Bi. In our tests it moved some heavy elements' by next to nothing, and Bi's in Bi₂Se₃ by over half.", "The remaining notes are on the crystal's structure and ground state.", "A real form can lie above another if it is made at high pressure or temperature. DFT can also misrank two forms, as r²SCAN puts rutile above anatase, and hcp Co above bcc.", "r²SCAN binds trivalent Yb too weakly, by about 0.6 eV for each Yb atom beyond its usual error, and divalent YbCl₂ by 0.4, in our tests against measurement."], "caution": "Some of these results are doubtful; see the notes after them.", "values": {"sites": {"Yb": {"Vzz_1e21_V_per_m2": null}, "Au": {"Vzz_1e21_V_per_m2": 2.48, "asymmetry": 0.0, "isotope": "197Au", "quadrupole_coupling_size_MHz": 32.9, "highest_NQR_line_MHz": 16.4}, "Bi": {"Vzz_1e21_V_per_m2": 7.32, "asymmetry": 0.0, "Vzz_axis": "along c (towards a neighbouring Au)", "isotope": "209Bi", "quadrupole_coupling_size_MHz": 74.7, "highest_NQR_line_MHz": 12.4}}}, "structure": {"cell": {"a": 4.769, "c": 7.71}, "sites": [["Yb", "2a", 0, 0, 0], ["Au", "2b", "1/3", "2/3", 0.1679], ["Bi", "2b", "1/3", "2/3", 0.7754]], "relaxed_in": "r²SCAN+rVV10", "starting_structure": "a calculated one from the Materials Project"}, "ground_state": {"method": "r²SCAN+rVV10", "program": "dft", "energy_above_hull_meV_per_atom": 56, "magnetic_order": "none"}, "notes_on_the_results": {"notes": ["The gradients are for atoms at rest. Vzz is the tensor's principal value of largest size. A coupling is the size of eQVzz/h, for the isotope's tabulated quadrupole moment Q (Stone, IAEA, INDC(NDS)-0833, 2021, and for Bi arXiv:2503.19488).", "In 10²¹ V/m², Vzz comes out as +4.38 (asymmetry 0.00) at Yb. That isn't given as a value, since the f shell may be partly filled, and this calculation can't be relied on for which of its orbitals are filled.", "By Löwdin's projections in the DFT code, Bi's p orbital along the axis of Vzz holds 1.19 electrons, and the two across it 1.23 each on average. These counts move charge from anions to cations, so they compare only between sites with like neighbours, and to about 0.03 electron. In our tests an imbalance of under 0.2 electron followed the gradient poorly.", "The gradient at Au is less sure than the known error says. Those of linear gold(I) were 11 to 38% too small, and those of square-planar gold(III) up to 1.9 mm/s off, most of all where the measured one is near zero.", "At Au, a coarser mesh of k-points may change the gradient by up to a quarter, or by 0.04 × 10²¹ V/m² where it is small.", "The remaining notes are on the crystal's structure and ground state.", "The crystal lies 56 meV per atom above another structure of this formula, one from our own calculations in space group F-43m.", "r²SCAN puts ytterbium's filled 4f states too high, which often closes a gap. In that functional the crystal's electrons nearly fill whole bands, so the real one may well be a semiconductor.", "Spin–orbit coupling takes the ground state's density of states at the Fermi level from 0.25 to 0.41 per eV per atom."]}, "run_times": {"this_property": ["r²SCAN+rVV10 single point with electric field gradients (6 atoms, 3,179 k-points): 68 s on 4 vCPUs (Intel Xeon).", "r²SCAN+rVV10 single point with electric field gradients on a coarser k-mesh as a check (6 atoms, 1,764 k-points): 83 s on 4 vCPUs (Intel Xeon).", "r²SCAN+rVV10 single point (6 atoms, 847 k-points): 44 s on 4 vCPUs (AMD EPYC).", "Together these used 13 vCPU-minutes."]}}